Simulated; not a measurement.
{"formula": "La7Co2Ga2", "space_group": "Cmmm", "property": "electric field gradients and quadrupole couplings", "method": {"name": "r²SCAN", "program": "dft", "known_error": "In our tests on 74 crystals, 83 quadrupole couplings of various elements lay typically 10% from the measured ones, and within 25% four times in five, though small ones can be far off."}, "notes": ["The gradients are for atoms at rest. Vzz is the tensor's principal value of largest size. A coupling is the size of eQVzz/h, for the isotope's tabulated quadrupole moment Q (Stone, IAEA, INDC(NDS)-0833, 2021). A site's number counts its element's sites in the structure's order.", "At La1, La2, La3 and Co, a coarser mesh of k-points may change the gradient by up to a quarter, or by 0.04 × 10²¹ V/m² where it is small.", "The remaining notes are on the crystal's structure and ground state.", "r²SCAN puts the magnetic metals Cr, Fe and Co too low in energy beside many of their compounds, so one that has been made can seem unstable, most of all where that element is among its competing phases."], "caution": "Some of these results are doubtful; see the notes after them.", "values": {"sites": {"La1": {"Vzz_1e21_V_per_m2": 3.94, "asymmetry": 0.29, "isotope": "139La", "quadrupole_coupling_size_MHz": 19.6, "highest_NQR_line_MHz": 4.17}, "La2": {"Vzz_1e21_V_per_m2": -12.0, "asymmetry": 0.32, "isotope": "139La", "quadrupole_coupling_size_MHz": 59.5, "highest_NQR_line_MHz": 12.6}, "La3": {"Vzz_1e21_V_per_m2": -9.3, "asymmetry": 0.24, "isotope": "139La", "quadrupole_coupling_size_MHz": 46.3, "highest_NQR_line_MHz": 9.86}, "Co": {"Vzz_1e21_V_per_m2": -5.84, "asymmetry": 0.56, "isotope": "59Co", "quadrupole_coupling_size_MHz": 59.3, "highest_NQR_line_MHz": 12.3}, "Ga": {"Vzz_1e21_V_per_m2": 5.21, "asymmetry": 0.83, "Vzz_axis": "along b", "isotope": "69Ga", "quadrupole_coupling_size_MHz": 21.6, "highest_NQR_line_MHz": 12.0}}}, "structure": {"cell": {"a": 7.97, "b": 11.526, "c": 6.943}, "sites": [["La", "2a", 0, 0, 0], ["La", "4l", 0, 0.5, 0.2601], ["La", "8m", 0.25, 0.25, 0.2508], ["Co", "4i", 0, 0.2972, 0], ["Ga", "4h", 0.1547, 0, 0.5]], "relaxed_in": "r²SCAN", "starting_structure": "a calculated one from the Alexandria database"}, "ground_state": {"method": "r²SCAN", "program": "dft", "energy_above_hull_meV_per_atom": 116, "magnetic_order": "none"}, "notes_on_the_results": {"notes": ["By Löwdin's projections, Ga's p orbital along the axis of Vzz holds 0.73 electrons, and the two across it 0.84 each on average. These counts move charge from anions to cations, so they compare only between sites with like neighbours, and to about 0.03 electron. In our tests an imbalance of under 0.2 electron followed the gradient poorly.", "Where the asymmetry is near 1, Vzz's sign and axis say little."]}, "run_times": {"this_property": ["r²SCAN single point with electric field gradients, 2 runs (11 atoms): 11 s (300 k-points) and 36 s (576 k-points) on 16 vCPUs.", "r²SCAN single point (11 atoms, 300 k-points): 36 s on 16 vCPUs (Intel Xeon).", "Together these used 22 vCPU-minutes."]}}